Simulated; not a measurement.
{"formula": "Sr2Au8Bi", "space_group": "C2/m", "property": "orbital make-up of the electronic states", "method": {"name": "r²SCAN, with Löwdin's projections of the states", "program": "our DFT code", "known_error": "In our tests on 61 crystals, our DFT code and VASP agreed within 0.05 eV on a centre and 1 point on a share nine times in ten, but another choice of orbitals often changes a share by 10 to 60% of itself, and typically moves a centre by 0.1 eV, or by 0.3 for an early metal's d and 0.7 for a metal's p."}, "notes": ["Our DFT code projects the states on free atoms' orbitals, made orthogonal by Löwdin's method, and our own script averages over energy, so counts and shares are approximate.", "A shell's centre is the mean energy of the middle 80% of its filled states, over all its element's atoms, and its marks are the means around their 10% and 90% points. Its count includes its share of the bonds, so a formally empty shell has one too.", "Energies are from the Fermi level, and states are counted down to −12 eV, or −17 for Bi 6s and Bi 6p. A shell may have gaps between its marks, so its centre is a mean and needn't be a level. Weight in a distant band can pull a mark far out, and the centre too.", "Densities of states are of both spins, and are converged to about 5%, except beside narrow peaks and in dips. Those at the Fermi level are averaged over about 0.1 eV, so beside a steep edge they take in its tail.", "The empty d shell of Sr is projected on for the shares, and not for the counts.", "The d shell of Sr is wide enough to take in part of the neighbours' states, so its weight at the Fermi level can be too high.", "These states are calculated without spin–orbit coupling, which would split Au 5d and Bi 6p."], "caution": "Some of these results are doubtful; see the notes after them.", "structure": {"cell": {"a": 5.7, "b": 18.46, "c": 5.427, "beta": 120.49}, "sites": [["Sr", "4g", 0, 0.1569, 0], ["Au", "4h", 0, 0.2469, 0.5], ["Au", "4i", 0.302, 0, 0.1802], ["Au", "8j", 0.1353, 0.3733, 0.3042], ["Bi", "2c", 0, 0, 0.5]], "relaxed_in": "r²SCAN", "starting_structure": "a calculated one from the Alexandria database"}, "values": {"filled_shells": {"Au 5d": {"electrons_per_atom": 9.8, "centre_eV": -4.25, "lower_mark_eV": -5.7, "upper_mark_eV": -2.8}, "Bi 6s": {"electrons_per_atom": 1.9, "centre_eV": -10.97, "lower_mark_eV": -11.9, "upper_mark_eV": -3.3}, "Bi 6p": {"electrons_per_atom": 3.4, "centre_eV": -3.52, "lower_mark_eV": -6.3, "upper_mark_eV": -0.4}}, "states_at_the_fermi_level_per_eV_per_atom": 0.31, "mean_states_per_eV_per_atom_in_ranges_from_the_fermi_level": {"−1.5 to 0 eV": 0.33, "−0.3 to 0 eV": 0.37, "0 to 0.3 eV": 0.26, "0 to 1.5 eV": 0.3}, "shares_at_the_fermi_level_percent": {"Sr 4d": 21, "Bi 6p": 20, "Au 5d": 15, "Bi 6s": 1, "the rest": 43}, "states_at_the_fermi_level_per_eV_per_atom_of_its_element": {"Sr 4d": 0.35, "Au 5d": 0.066, "Bi 6s": 0.031, "Bi 6p": 0.67}}, "ground_state": {"method": "r²SCAN", "program": "our DFT code", "energy_above_hull_meV_per_atom": 83, "magnetic_order": "none"}, "notes_on_the_results": {"notes": ["Within 1.5 eV of the Fermi level the density of states, per eV and atom and averaged over about 0.1 eV, is highest (0.38) at −0.20 eV. Within 1.5 eV of the Fermi level it is lowest (0.25) at +0.25 eV.", "The rest of the states lies in shells that aren't named, such as most elements' outer s, or in no orbital, as between the atoms. At the Fermi level it is so large that the named shells are a poor description. Most metals' empty p shells aren't projected on, so their neighbours' counts and shares take in part of that weight."]}, "run_times": {"this_property": ["Our DFT code, r²SCAN single point with density of states, 2 runs (11 atoms, 8×8×8 k-mesh, 14×14×14 k-mesh for the density of states): 3.5 to 3.9 min each on 16 vCPUs (Intel Xeon).", "Of these, the runs added for the analysis of the shells (methods run: r²SCAN) used 57 vCPU-minutes.", "Of these, the runs added for the analysis of the Fermi level (methods run: r²SCAN) used 62 vCPU-minutes.", "A calculation may also rest on runs that weren't added for it."]}}